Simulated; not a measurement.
{"formula": "CsNaThF6", "space_group": "P-3", "property": "band gap", "method": {"name": "HSE06, without phonons or spin–orbit coupling, but for the values that name the coupling", "program": "dft"}, "notes": ["HSE06's band edges were sought on its k-mesh, at points where the ground state's bands lie at or near their edges, and where its own levels pointed to a narrower gap. So a place that symmetry doesn't fix is usually taken from those bands, and is only rough.", "The change that spin–orbit coupling makes to the gap is from HSE06 made self-consistent with it.", "Coordinates of k are in the reciprocal axes of the conventional cell."], "structure": {"cell": {"a": 6.375, "c": 8.67}, "sites": [["Cs", "2d", "1/3", "2/3", 0.1034], ["Na", "2c", 0, 0, 0.3007], ["Th", "2d", "1/3", "2/3", 0.6102], ["F", "6g", 0.0772, 0.389, 0.414], ["F", "6g", 0.1217, 0.3761, 0.7921]], "relaxed_in": "r²SCAN", "starting_structure": "a guess, made by putting other elements into another crystal's structure, and relaxing or resizing it with learned potentials"}, "values": {"band_gap_eV": 8.95, "gap_type": "indirect", "valence_top_at": "near k = (0.47, −0.19, 0.47)", "conduction_bottom_at": "Γ", "least_direct_gap_eV": 9.03, "least_direct_gap_at": "Γ", "band_gap_with_spin_orbit_eV": 8.82, "least_direct_gap_with_spin_orbit_eV": 8.88}, "ground_state": {"method": "r²SCAN", "program": "dft", "energy_above_hull_meV_per_atom": 0, "band_gap_eV": 7.37, "band_gap_with_spin_orbit_eV": 7.28, "magnetic_order": "none"}, "notes_on_the_results": {"on_the_method": {"known_error": "In our tests on 19 halides to which it gave over 6 eV, HSE06 was 2 eV narrower than the measured gap on average."}}, "run_times": {"this_property": ["HSE06 single point with band energies, 2 runs (18 atoms, 18 k-points): 15 s (bands at 1 k-point) and 17 s (bands at 4 k-points) on 16 vCPUs (AMD EPYC).", "HSE06+SOC single point with band energies (18 atoms, 18 k-points, bands at 1 k-point): 52 s on 32 vCPUs (AMD EPYC).", "Together these used 36 vCPU-minutes."]}}